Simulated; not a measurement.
{"formula": "RbZn4AsP2", "space_group": "P4/mmm", "property": "effective masses", "method": {"name": "r²SCAN without spin–orbit coupling or phonons, as the bare bands' conductivity masses, averaged over each edge's carriers at 300 K", "program": "The DFT code and BoltzTraP2 26.3.1"}, "notes": ["A carrier's mass is the harmonic mean over directions.", "The distance to the next band is the least at one k-point, among the states within 0.1 eV of the edge.", "Spin–orbit coupling splits a degenerate valence top, and can make the holes' density-of-states mass lighter."], "caution": "Some of these results are doubtful; see the notes after them.", "values": {"electron_mass_mₑ": 0.24, "electron_masses_by_direction_mₑ": {"in the ab plane": 0.16, "along c": 14}, "electron_density_of_states_mass_mₑ": 0.53, "effective_density_of_conduction_states_at_300_K_per_cm3": 9.6e+18, "conduction_bottom_at": "Γ", "distance_to_the_next_conduction_band_eV": 1.03, "hole_mass_mₑ": 0.57, "hole_masses_by_direction_mₑ": {"in the ab plane": 0.38, "along c": 24}, "hole_density_of_states_mass_mₑ": 2.6, "effective_density_of_valence_states_at_300_K_per_cm3": 1e+20, "valence_top_at": "Γ", "distance_to_the_next_valence_band_eV": 0.0}, "structure": {"cell": {"a": 4.069, "c": 10.285}, "sites": [["Rb", "1a", 0, 0, 0], ["Zn", "4i", 0, 0.5, 0.3383], ["As", "1b", 0, 0, 0.5], ["P", "2h", 0.5, 0.5, 0.2143]], "relaxed_in": "r²SCAN", "starting_structure": "a calculated one, made by putting other elements into a structure from the Materials Project or the Crystallography Open Database and relaxing it with the learned potential PET-OMat"}, "ground_state": {"method": "r²SCAN", "program": "dft", "energy_above_hull_meV_per_atom": 12, "magnetic_order": "none"}, "notes_on_the_results": {"notes": ["Two bands meet at the valence top, to within 5 meV.", "The gap of these bands, 0.57 eV, is well under HSE06's with spin–orbit coupling, 0.98, so a light band's mass is probably too light.", "The remaining notes are on the crystal's structure and ground state.", "Another structure of this formula, one from our own calculations in space group P4mm, lies 11 meV per atom below the crystal.", "At its size, the gap in r²SCAN is typically 20 to 40% too narrow, by our tests, and can be under half the real one."], "on_the_method": {"known_error": "These bands' gap is far from HSE06's, which our tests don't cover, and a light band's mass can then be off by a factor of two or more."}}, "run_times": {"this_property": ["r²SCAN single point with band energies, 2 runs (8 atoms, 128 k-points): 13 s (bands at 40 k-points) and 21 s (bands at 113 k-points) on 4 vCPUs (Intel Xeon).", "r²SCAN single point with band energies, 4 runs (8 atoms, 128 k-points): from 4 s (bands at 320 k-points) to 11 s (bands at 249 k-points) on 16 vCPUs, summing to 29 s.", "BoltzTraP2, band interpolation and Boltzmann transport (8 atoms, 4 bands, 615 irreducible k-points): 16 s on 4 vCPUs (Intel Xeon).", "Together these used 11 vCPU-minutes."]}}